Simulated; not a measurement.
{"formula": "BaSiO3", "space_group": "P2_12_12_1", "property": "effective masses", "method": {"name": "r²SCAN without spin–orbit coupling or phonons, as the bare bands' conductivity masses, averaged over each edge's carriers at 300 K", "program": "The DFT code and BoltzTraP2 26.3.1"}, "notes": ["A carrier's mass is the harmonic mean over directions.", "The distance to the next band is the least at one k-point, among the states within 0.1 eV of the edge.", "Coordinates of k are in the reciprocal axes of the conventional cell.", "The remaining notes are on the crystal's structure and ground state.", "A real form can lie above another if it is made at high pressure or temperature. DFT can also misrank two forms, as r²SCAN puts rutile above anatase, and hcp Co above bcc.", "The gap in r²SCAN is typically 20 to 30% too narrow, by our tests."], "caution": "Some of these results are doubtful; see the notes after them.", "values": {"electron_mass_mₑ": 0.45, "electron_masses_by_direction_mₑ": {"along c": 0.4, "along b": 0.47, "along a": 0.49}, "electron_density_of_states_mass_mₑ": 0.44, "effective_density_of_conduction_states_at_300_K_per_cm3": 7.4e+18, "conduction_bottom_at": "Γ", "distance_to_the_next_conduction_band_eV": 1.0, "hole_mass_mₑ": 6.1, "hole_masses_by_direction_mₑ": {"along a": 4.5, "along b": 5.3, "along c": 12}, "hole_density_of_states_mass_mₑ": 10, "effective_density_of_valence_states_at_300_K_per_cm3": 8.3e+20, "valence_top_at": "near k = (0.4, 0, 0.11)", "distance_to_the_next_valence_band_eV": 0.0}, "structure": {"cell": {"a": 4.589, "b": 5.617, "c": 12.473}, "sites": [["Ba", "4a", 0.2292, 0.1868, 0.1425], ["Si", "4a", 0.176, 0.8005, 0.9266], ["O", "4a", 0.177, 0.28, 0.5433], ["O", "4a", 0.2413, 0.0762, 0.9041], ["O", "4a", 0.2435, 0.6142, 0.8328]], "relaxed_in": "r²SCAN", "starting_structure": "a calculated one from the Materials Project"}, "ground_state": {"method": "r²SCAN", "program": "dft", "energy_above_hull_meV_per_atom": 15, "magnetic_order": "none"}, "notes_on_the_results": {"notes": ["The remaining notes are on the crystal's structure and ground state.", "The crystal lies 15 meV per atom above another structure of this formula, one from the Materials Project in space group C2/c."], "on_the_method": {"known_error": "We have no test on bands as narrow as its holes', whose masses depend strongly on the functional, and whose real carriers often hop as small polarons, while in our tests the electrons' masses of 12 semiconductors were 8% off HSE06's."}}, "run_times": {"this_property": ["r²SCAN single point with band energies, 5 runs (20 atoms, 32 k-points): from 8 s (bands at 42 k-points) to 76 s (bands at 320 k-points) on 16 vCPUs, summing to 3.0 min.", "r²SCAN single point with band energies, 2 runs (20 atoms, 32 k-points): 16 s (bands at 4 k-points) and 16 s (bands at 1 k-point) on 4 vCPUs (AMD EPYC).", "BoltzTraP2, band interpolation and Boltzmann transport (20 atoms, 7 bands, 481 irreducible k-points): 14 s on 4 vCPUs (AMD EPYC).", "Together these used 51 vCPU-minutes."]}}